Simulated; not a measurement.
{"formula": "Sc2Pd2Ga3", "space_group": "C2/m", "property": "Bader charges", "method": {"name": "r²SCAN, with Bader's analysis of the density", "program": "our DFT code", "known_error": "In our tests on over 100 crystals, our DFT code's and VASP's mean charges of an element differed by 0.01 e in the median, and by about 0.3 e at most, in perchlorates, where our DFT code's match a calculation with all the electrons."}, "notes": ["Sites are numbered by element in the order of the structure's list, and are given only where an element's atoms differ by 0.05 e or more.", "A Bader charge is not an oxidation state: in a salt it's usually smaller, and in an alloy it also counts how the atoms share the space.", "Our own script averages the atoms' charges, and gives any maximum of the density on a bond between two like atoms of a non-metal or metalloid to those atoms.", "Electrons between the atoms, as in an electride, count as an atom's unless the density has a maximum there."], "values": {"mean_charges_e": {"Sc": 1.58, "Pd": -1.32, "Ga": -0.17}, "charges_of_unlike_sites_e": {"Ga1": -0.11, "Ga2": -0.21}, "mean_basin_volumes_Å3": {"Sc": 11.8, "Pd": 22.2, "Ga": 17.3}}, "structure": {"cell": {"a": 9.628, "b": 4.229, "c": 6.381, "beta": 112.53}, "sites": [["Sc", "4i", 0.3477, 0, 0.2246], ["Pd", "4i", 0.3628, 0, 0.7846], ["Ga", "2a", 0, 0, 0], ["Ga", "4i", 0.1139, 0, 0.4462]], "relaxed_in": "r²SCAN", "starting_structure": "a calculated one from the Alexandria database"}, "ground_state": {"method": "r²SCAN", "program": "our DFT code", "energy_above_hull_meV_per_atom": 60, "magnetic_order": "none"}, "run_times": {"this_property": ["Our DFT code, r²SCAN single point with Bader charges (7 atoms, 800 k-points): 17 s on 16 vCPUs (AMD EPYC)."]}}